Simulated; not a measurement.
{"reaction": "SiH3Cl + H2O → SiH2Cl(OH) + H2", "what": "Exchange of H in chlorosilane with H2O, in the gas", "ligands": {"OH": "hydroxo"}, "about": "Each species is calculated as one uncharged molecule in vacuum, in its lowest form found, whatever its form in a real solid, liquid or vapour. Molecules are chosen to fill series, and some have never been made.", "series": ["Exchange of H in SiH3Z with H2O, in the gas", "Exchange of H in SiH3Cl with a co-reactant, in the gas"], "method": {"program": "The DFT code, in Gaussian basis sets, with all electrons and scalar relativity (X2C).", "structures": "Shapes, conformers and spins were searched with the learned potential OrbMol-v2. The lowest few of each spin were then relaxed in PBE0-D3(BJ), which also gave the harmonic vibrations. That used x2c-TZVPPall on C and H, and the energies' basis on other atoms.", "energies": "Single points on those structures, each with a search for lower electronic states, in x2c-TZVPPall (quadruple zeta from K on) with added diffuse functions, and with no counterpoise correction. Open shells are unrestricted, and so is a singlet where that lowers it. Each species has the spin that is lowest in ωB97M-V, which is the main method. ωB97M(2) is a double hybrid.", "CCSD(T)": "On restricted Hartree–Fock orbitals, in x2c-TZVPPall, plus MP2's change on going to x2c-QZVPPall with added diffuse functions. Hf to Hg instead have cc-pwCVTZ-PP and cc-pwCVQZ-PP, with core potentials. The valence is correlated, with any shells just under it, and the rest is frozen. It isn't extrapolated to a complete basis.", "thermal_terms": "An ideal gas at 1 bar, of rigid rotors with PBE0-D3(BJ)'s unscaled harmonic vibrations. The entropy of modes under about 100 cm⁻¹ is damped by Grimme's formula. Only one conformer counts, so entropies and free energies of floppy molecules are rough. All the methods share these terms, and the spin–orbit shift.", "charges_and_bond_orders": "Intrinsic charges and spin populations come from the DFT code's own form of intrinsic atomic orbitals, and bond orders are Wiberg–Mayer indices in similar orbitals.", "spin_orbit_coupling": "Only degenerate radicals' first-order lowering is counted, from their PBE0 orbitals, or for a free atom from the DFT code's built-in PBE atom."}, "check_against_measurements": "On 30 measured exchange enthalpies (nearly all the mean, per ligand, of replacing all of a centre's halides, methyls or hydrides with HF or water), ωB97M-V is off by a mean of 5 kJ/mol (11%), and passes the marks that were set beforehand. Its changes between like molecules are 19% off, and 58 of the 58 clear ones have the right sign. The other methods' mean errors are PBE0-D3(BJ) 15% on 32, r²SCAN-D4 10% on 32, ωB97M(2) 9.7%, CCSD(T) 7.6%. Cases that the two ωB97M functionals were probably fitted to don't count for those.", "check_of_the_search": "Of 139 random reactions that were searched again, with 2.5 times the effort and other random starts, 0 of 263 species and 2 of 32 saddles came out over 4 kJ/mol lower. The largest fall in a barrier was 41 kJ/mol (13%). The reaction enthalpies moved by a mean of 0.1 kJ/mol (0.04%). That leaves out 1 whose repeat hadn't ended.", "products_less_reactants": {"enthalpy_at_298_K_kJ_per_mol": {"ωB97M-V": -89.8, "PBE0-D3(BJ)": -82.4, "r²SCAN-D4": -94.7, "ωB97M(2)": -89.1, "CCSD(T)": -90.4}, "agreement": "The 5 values agree on its sign. They span 12 kJ/mol, or 14% of ωB97M-V's.", "its_parts_kJ_per_mol": {"ωB97M-V electronic energy": -79.1, "spin–orbit shift": 0.0, "PBE0-D3(BJ) zero-point energy": -12.2, "heating to 298 K": 1.5}, "PBE0-D3(BJ)_entropy_at_298_K_J_per_mol_K": -14, "ωB97M-V_Gibbs_energy_at_1_bar_kJ_per_mol": {"298 K": -86, "500 K": -83, "700 K": -83}, "D3(BJ)_dispersion's_part_of_PBE0's_value_kJ_per_mol": -1.8}, "barrier": {"path": "One step, in the reactant's spin, in which one molecule of the co-reactant binds to the centre, and passes a hydrogen to the leaving ligand's donor atom. No other mechanism was searched, and one may be faster. Any complex of the two reactants isn't calculated here. Where a Lewis acid meets a base such as NH3 or H2O, the barrier from their complex can be higher by 100 kJ/mol or more.", "search": "It's the lowest found in 16 tries with the learned potential OrbMol-v2, refined in PBE0-D3(BJ). It was followed downhill to both sides in PBE0-D3(BJ) too.", "check_against_measurements": "This kind of step is unchecked, as the check had no such case. A check on 9 measured activation energies (of β-hydride elimination from alkyls of B, Al and Ga, and of the decay of SiH4, Si2H6 and GeH4) missed its marks, as only 5 gave a saddle in PBE0. With ωB97M-V added for such saddles, 9 of the same cases give one, and ωB97M-V is off by a mean of 10 kJ/mol (6.3%), and most on Si2H6, whose saddle lies under its products. Its changes between like molecules are 83% off, and too few are clear for a verdict.", "from_the_separate_reactants_to_the_saddle_without_tunnelling": {"enthalpy_at_298_K_kJ_per_mol": {"ωB97M-V": 127.3, "PBE0-D3(BJ)": 118.7, "r²SCAN-D4": 112.8, "ωB97M(2)": 134.9, "CCSD(T)": 138.7}, "agreement": "The 5 values agree on its sign. They span 26 kJ/mol, or 20% of ωB97M-V's.", "its_parts_kJ_per_mol": {"ωB97M-V electronic energy": 134.1, "spin–orbit shift": 0.0, "PBE0-D3(BJ) zero-point energy": -0.7, "heating to 298 K": -6.1}, "PBE0-D3(BJ)_entropy_at_298_K_J_per_mol_K": -138, "ωB97M-V_Gibbs_energy_at_1_bar_kJ_per_mol": {"298 K": 168, "500 K": 196, "700 K": 224}, "D3(BJ)_dispersion's_part_of_PBE0's_value_kJ_per_mol": -5.6}, "saddle_in_PBE0-D3(BJ)": {"imaginary_wavenumber_cm⁻¹": 1235, "breaking": [{"bond": "O–H", "length_Å": 1.112, "order": 0.49}, {"bond": "Si–H", "length_Å": 1.721, "order": 0.46}], "forming": [{"bond": "H–H", "length_Å": 1.174, "order": 0.26}, {"bond": "Si–O", "length_Å": 1.82, "order": 0.5}], "moving_hydrogen's_intrinsic_charge_e": 0.35, "centre's_intrinsic_charge_e": 0.9, "atoms_Å": "Si 0.000 0.000 0.000; H 0.646 -1.299 -0.253; H 0.789 1.245 0.043; H 0.241 -0.157 1.697; Cl -0.915 0.317 -1.908; O -1.633 -0.054 0.802; H -0.923 -0.002 1.657; H -2.281 0.628 0.589"}}, "rates": {"method": "Transition-state theory for this one path, with no tunnelling or recrossing, for a free precursor molecule in 100 Pa of the co-reactant. It's capped where the step or its reverse would outrun the collisions of hard spheres 5 Å across. Where the two bind by over about 90 kJ/mol, most of the precursor can be held as their complex, and reacts more slowly than this. It's the forward rate alone, in the high-pressure limit, so a small molecule at a reactor's pressure can be far slower, and a surface far faster. The rates aren't checked against measurements, and an error of 10 kJ/mol changes one 8-fold at 300 °C. The methods share their entropies, whose error can be tenfold too, and isn't in the spread.", "200 °C": {"log10_of_the_rate_per_s": {"ωB97M-V": -11.3, "PBE0-D3(BJ)": -10.3, "r²SCAN-D4": -9.7, "ωB97M(2)": -12.1, "CCSD(T)": -12.5}, "spread_across_methods_in_powers_of_ten": 2.9, "in_ωB97M-V": {"set_by": "the saddle", "ΔH_kJ_per_mol": 127, "log10_of_the_prefactor_of_exp(−ΔH/RT)_per_s": 2.7}}, "300 °C": {"log10_of_the_rate_per_s": {"ωB97M-V": -8.7, "PBE0-D3(BJ)": -8.0, "r²SCAN-D4": -7.4, "ωB97M(2)": -9.4, "CCSD(T)": -9.8}, "spread_across_methods_in_powers_of_ten": 2.4, "in_ωB97M-V": {"set_by": "the saddle", "ΔH_kJ_per_mol": 127, "log10_of_the_prefactor_of_exp(−ΔH/RT)_per_s": 2.9}}, "400 °C": {"log10_of_the_rate_per_s": {"ωB97M-V": -7.0, "PBE0-D3(BJ)": -6.3, "r²SCAN-D4": -5.8, "ωB97M(2)": -7.5, "CCSD(T)": -7.8}, "spread_across_methods_in_powers_of_ten": 2.0, "in_ωB97M-V": {"set_by": "the saddle", "ΔH_kJ_per_mol": 128, "log10_of_the_prefactor_of_exp(−ΔH/RT)_per_s": 3.0}}}, "species": [{"species": "SiH3Cl", "name": "chlorosilane", "formula": "H3ClSi", "spin": "singlet", "starts_relaxed": {"by the learned potential": 16, "by DFT, until clearly higher": 3}, "in_PBE0-D3(BJ)": {"bonds_to_the_centre": [{"ligand": "H", "count": 3, "distances_Å": {"Si–H": 1.48}, "bond_order": 0.94, "relaxed_force_constant_N_per_m": 290, "ligand's_intrinsic_charge_e": -0.12}, {"ligand": "Cl", "count": 1, "distances_Å": {"Si–Cl": 2.055}, "bond_order": 0.91, "relaxed_force_constant_N_per_m": 284, "ligand's_intrinsic_charge_e": -0.34}], "angles_degrees": {"Cl–Si–H": [108], "H–Si–H": [110]}, "centre's_charge_e": {"intrinsic": 0.7, "Bader": 2.76}, "dipole_moment_D": 1.29, "highest_filled_level_eV": -9.04, "orbital_gap_eV": 8.58, "zero_point_energy_kJ_per_mol": 68.4, "entropy_at_298_K_J_per_mol_K": 251, "strongest_harmonic_infrared_bands_[cm⁻¹,km/mol]": [[548, 68], [654, 44], [940, 341], [2242, 52], [2255, 182]], "atoms_Å": "Si 0.000 0.000 0.000; H 1.077 -0.801 -0.624; H 0.398 1.422 0.091; H -0.330 -0.532 1.341; Cl -1.676 -0.131 -1.182"}}, {"species": "H2O", "name": "water", "formula": "H2O", "smiles": "O", "spin": "singlet"}, {"species": "SiH2Cl(OH)", "name": "chloro(hydroxy)silane", "formula": "H3ClOSi", "spin": "singlet", "starts_relaxed": {"by the learned potential": 24, "by DFT, until clearly higher": 3}, "in_PBE0-D3(BJ)": {"bonds_to_the_centre": [{"ligand": "H", "count": 2, "distances_Å": {"Si–H": 1.473}, "bond_order": 0.91, "relaxed_force_constant_N_per_m": 299, "ligand's_intrinsic_charge_e": -0.14}, {"ligand": "Cl", "count": 1, "distances_Å": {"Si–Cl": 2.056}, "bond_order": 0.88, "relaxed_force_constant_N_per_m": 275, "ligand's_intrinsic_charge_e": -0.35}, {"ligand": "OH", "count": 1, "distances_Å": {"Si–O": 1.633}, "bond_order": 0.82, "relaxed_force_constant_N_per_m": 491, "ligand's_intrinsic_charge_e": -0.44}], "angles_degrees": {"Cl–Si–H": [106, 109], "Cl–Si–O": [111], "H–Si–H": [113], "H–Si–O": [106, 112]}, "centre's_charge_e": {"intrinsic": 1.09, "Bader": 2.93}, "dipole_moment_D": 1.41, "highest_filled_level_eV": -8.91, "orbital_gap_eV": 8.45, "zero_point_energy_kJ_per_mol": 86.5, "entropy_at_298_K_J_per_mol_K": 295, "strongest_harmonic_infrared_bands_[cm⁻¹,km/mol]": [[841, 144], [900, 267], [967, 95], [2244, 98], [3936, 109]], "atoms_Å": "Si 0.000 0.000 0.000; H 0.456 -1.324 -0.455; H -1.339 -0.038 0.628; Cl 1.288 0.672 1.455; O 0.032 0.968 -1.315; H -0.226 1.884 -1.217"}}, {"species": "H2", "name": "hydrogen", "formula": "H2", "smiles": "[H][H]", "spin": "singlet"}], "run_times": ["search over shapes, conformers and spins, with the learned potential OrbMol-v2, 4 runs (2 to 6 atoms): 10 to 19 s each on 4 vCPUs (AMD EPYC).", "PBE0-D3(BJ) relaxations and vibrations, in the DFT code, 4 runs (2 to 6 atoms): 3 to 31 s each on 4 vCPUs (AMD EPYC).", "single points in four functionals, with PBE0's charges and bond orders, in the DFT code, 5 runs (2 to 8 atoms): 10 to 43 s each on 4 vCPUs (AMD EPYC).", "CCSD(T) in a triple-zeta basis, and MP2 in a quadruple-zeta one, in the DFT code, 3 runs (2 to 5 atoms): 3 to 6 s each on 4 vCPUs (AMD EPYC).", "CCSD(T) in a triple-zeta basis, and MP2 in a quadruple-zeta one, in the DFT code, 2 runs (6 to 8 atoms): 6 to 16 s each on 8 vCPUs (AMD EPYC).", "search for the saddle point, with the learned potential OrbMol-v2 (8 atoms): 82 s on 4 vCPUs (AMD EPYC).", "PBE0-D3(BJ) saddle search and vibrations, in the DFT code (8 atoms): 107 s on 4 vCPUs (AMD EPYC)."]}